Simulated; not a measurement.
{"formula": "La2Rh2In", "space_group": "P4/mbm", "property": "Bader charges", "method": {"name": "r²SCAN, with Bader's analysis of the density", "program": "our DFT code", "known_error": "In our tests on over 100 crystals, our DFT code's and VASP's mean charges of an element differed by 0.01 e in the median, and by about 0.3 e at most, in perchlorates, where our DFT code's match a calculation with all the electrons."}, "notes": ["A Bader charge is not an oxidation state: in a salt it's usually smaller, and in an alloy it also counts how the atoms share the space.", "Our own script averages the atoms' charges, and gives any maximum of the density on a bond between two like atoms of a non-metal or metalloid to those atoms.", "Electrons between the atoms, as in an electride, count as an atom's unless the density has a maximum there."], "structure": {"cell": {"a": 7.676, "c": 3.97}, "sites": [["La", "4g", 0.1704, 0.6704, 0], ["Rh", "4h", 0.3639, 0.8639, 0.5], ["In", "2b", 0, 0, 0.5]], "relaxed_in": "r²SCAN", "starting_structure": "a calculated one from the Materials Project"}, "values": {"mean_charges_e": {"La": 1.35, "Rh": -1.2, "In": -0.31}, "mean_basin_volumes_Å3": {"La": 21.5, "Rh": 23.8, "In": 26.4}}, "ground_state": {"method": "r²SCAN", "program": "our DFT code", "energy_above_hull_meV_per_atom": 37, "magnetic_order": "none"}, "run_times": {"this_property": ["Our DFT code, r²SCAN single point with Bader charges (10 atoms, 400 k-points): 16 s on 4 vCPUs (AMD EPYC)."]}}